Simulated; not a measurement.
{"title": "F• breaking the Ge–Si back bond of (*Si)₂GeF₂, from the Ge side, on Si₀.₅Ge₀.₅(100)-(2×1), with one F on each dimer atom (after 1 F₂), at site 3", "sort": "a radical's attack on a back bond", "process": "chemical etching, by neutral molecules or atoms in a vacuum, with no ions, light or solvent", "equation": "(*Si)₂GeF₂ + F(g) → (*Si)GeF₃ + *Si•", "notation": "A star marks an atom that is bound to the rest of the solid, a dot a dangling bond, and (g) one molecule or atom in the gas.", "surface": "Si₀.₅Ge₀.₅(100)-(2×1), with one F on each dimer atom. It was made from the H-ended face, with F in place of each H. The surface had already been through (*Si)₂(*SiF)GeF + F₂(g) → (*Si)₂GeF₂ + *SiF₂. Each earlier step gave the lowest such product that a search found, whatever its barrier.", "molecules": ["F, fluorine atom"], "series": [{"series": "A radical breaks one of a surface atom's bonds (the surface: Si₀.₅Ge₀.₅(100)-(2×1), with one F on each dimer atom; the site: 3; the bond: to *Si (a back bond); the atom's end groups: F₂; the atom's bonds to the solid: 2; the atom that the radical attacks: the reacting one; the earlier steps: 1 × F₂)", "what_changes": "the etchant", "here": "F"}, {"series": "A radical breaks one of a surface atom's bonds (the etchant: F; the atom's end groups: F₂; the atom's bonds to the solid: 2; the atom that the radical attacks: the reacting one; the earlier steps: 1 × F₂; the kind of bond: one to the solid)", "what_changes": "the surface and its site, and where an atom has unlike bonds the one that breaks", "here": "Si₀.₅Ge₀.₅(100)-(2×1), with one F on each dimer atom; site 3; (*Si)₂GeF₂; bond to *Si (a back bond)"}, {"series": "A radical breaks one of a surface atom's bonds (the etchant: F; the surface: Si₀.₅Ge₀.₅(100)-(2×1), with one F on each dimer atom; the site: 3; the atom's end groups at first: F; the atom that the radical attacks: the reacting one; the kind of bond: one to the solid; the earlier steps' gas: F₂)", "what_changes": "the number of earlier steps on that atom, and where an atom has unlike bonds the one that breaks", "here": "1, (*Si)₂GeF₂, bond to *Si (a back bond)"}, {"series": "A radical breaks one of a surface atom's bonds (the etchant: X; the surface: Si₀.₅Ge₀.₅(100)-(2×1), with one X on each dimer atom; the site: atom 50, (*Si)₂GeX₂; the bond: to *Si (a back bond); the atom's end groups: X₂; the atom's bonds to the solid: 2; the atom that the radical attacks: the reacting one; the earlier steps: 1 × X₂)", "what_changes": "the halogen X", "here": "F"}], "method": {"slab": "The slab was cut from the bulk crystal, with 7 atomic layers and an H-capped back. The lowest 2 layers and their H are held. For this record DFT relaxed all but the 32 held atoms of the slab's 82 (Ge₂₈Si₂₈H₁₆F₁₀), in a periodic cell of 11.07 by 11.07 Å at 90° (1.22 nm²) that is 25 Å high.", "dft": "Plane-wave PAW DFT, with a cutoff of 570 eV (around which the plane waves fade out), a 2×2 mesh of k-points shifted from Γ by 0.5 and 0.5 of a step, Gaussian smearing of 0.01 eV and a dipole correction. Each gas is one molecule in a box, at the same cutoff. Structures were converged on r²SCAN+rVV10's own forces, to 0.03 eV/Å unless a doubt says otherwise, by our optimiser, in which a learned potential only chooses the next point. Each energy is then a single point with a search for lower electronic states, magnetic ones included. The values in HSE06-D3(BJ), rev-vdW-DF2 and RPBE are such single points on r²SCAN+rVV10's structures, and not those methods' own minima or saddles. RPBE has no dispersion term, so can put a state that dispersion binds, as it does a large adsorbed molecule, far too high.", "search": "Paths were searched with the potential PET-MAD (PET-MAD-S 1.6, learned from r²SCAN without spin), with D3(BJ) added. From 2 choices of reacting atoms it relaxed 99 poses with the bonds half made, tried to climb from 8 of them to saddles, and drove the bonds from 26 other starts, and found 28 paths, repeats included. 2 of the lowest paths were then tried in DFT. The record gives one that runs downhill from the gas if there is one, and otherwise the lowest, preferring those without side reactions. Each saddle has a negative curvature in DFT, and was followed down on both sides. A lower path, or another reaction altogether, may exist. Any barrier between the gas and the path's start wasn't searched for in DFT. Beside those counts, a second search from 24 new starts, with another learned potential, offered DFT one further path. The path that is given came from it. Paths that begin after some other reaction were refused. The lowest product was also sought by a second search, from new starts. Products with no other broken bond were also sought from every side of the bond. In a further try DFT led the etchant to the bond along 5 open lines, which PET-MAD had helped to choose. On a line, one of the etchant's atoms was held near points 0.2 Å apart while the rest relaxed roughly, and was then let go. Saddles were sought freely from the humps of any line that ended as asked. Of 5 starts, 4 gave the step's new bonds with no other change, and 1 took the etchant to another atom or bond. That gave no whole path that could be used.", "zero_point_terms": "They are harmonic, from the vibrations of 10 atoms at and around the reacting bonds, with all the others held.", "warnings": "The optimiser's points go through the program's interface for dynamics, which can warn of a trajectory's energy whenever the search jumps to an unrelated structure. A real change of electronic state at a given structure shows against its single point, and is then listed as a doubt."}, "known_errors": ["For five abstractions of H from silanes and germane by H or Br atoms in the gas, whose measured activation energies are 0.03 to 0.22 eV, r²SCAN+rVV10 and HSE06-D3(BJ) gave no barrier, and CCSD(T) on r²SCAN+rVV10's paths was 67% too low, so all missed our mark. The highest step of one atom's removal didn't predict the measured activation energies of eight whole etches of Si and SiO₂, and missed our mark. Three of those, all by halogens or their atoms, had a stage for which no path to a stable product was found, and the other five were off by 0.8 eV on average (about 80%).", "In a random 44 steps with a whole barrier, a harder search from another seed moved that by a mean 0.04 eV (3%), and lowered no highest saddle by over 0.05 eV, but in two it found only a barrier 0.3 or 0.5 eV (5 or 48%) higher. Of eight with a partial or stray path, it lowered one by 1.05 eV (75% of those barriers' mean). Of 11 with no barrier, it gave a saddle in one. ", "Energies are electronic ones, extrapolated to no smearing, with no zero-point, thermal or entropy terms and no spin–orbit coupling. They hold for this slab and coverage, and the slab's size wasn't varied for this case.", "A surface that earlier steps prepared may not be in its lowest form. "], "doubts": ["Semilocal DFT spreads an unpaired electron too widely, which usually lowers a radical's barriers, and can remove them.", "The alloy is one random arrangement, with each layer half Ge and every dimer Si–Ge, whereas Ge gathers at a real face.", "Some of these results are doubtful; see the notes after them."], "reacting_bonds": {"mechanism_searched": "The radical binds to the reacting Ge atom, and the bond parts. An attack on the bond's other atom is another step.", "site_and_mechanism": "directly", "bonds_to_form": ["Ge50–F83"], "bonds_to_break": ["Ge50–Si42"]}, "outcome": "One saddle was found on the path. The etchant first binds elsewhere (Ge44–F83), so the path starts from there.", "values": [{"quantity": "barrier, from where the etchant first binds", "definition": "The energy of the saddle less that of the path's start.", "eV": {"r²SCAN+rVV10": 0.44, "HSE06-D3(BJ)": 0.53, "rev-vdW-DF2": 0.35, "RPBE": 0.34}, "agreement": "The slab's 3 methods with dispersion span 0.18 eV, or 41% of r²SCAN+rVV10's value.", "zero_point_term_to_add_eV": {"r²SCAN+rVV10": -0.03}}, {"quantity": "saddle's energy from the gas", "definition": "The energy of the saddle less that of the reactants apart. It's negative where the saddle lies below the gas's level.", "eV": {"r²SCAN+rVV10": -2.38, "HSE06-D3(BJ)": -1.84, "rev-vdW-DF2": -2.85, "RPBE": -2.33}, "agreement": "The slab's 3 methods with dispersion agree on the sign, and span 1.01 eV, or 42% of r²SCAN+rVV10's value. RPBE, without dispersion, has the same sign as r²SCAN+rVV10.", "zero_point_term_to_add_eV": {"r²SCAN+rVV10": 0.02}}, {"quantity": "reverse barrier, for a part of the step", "definition": "The energy of the saddle less that of the path's end. Each method takes its own largest such value, among the sound states that it calculated, so in rev-vdW-DF2 it's from intermediate 1 to the saddle.", "eV": {"r²SCAN+rVV10": 0.68, "HSE06-D3(BJ)": 0.99, "rev-vdW-DF2": 0.39, "RPBE": 0.5}, "agreement": "The slab's 3 methods with dispersion span 0.60 eV, or 88% of r²SCAN+rVV10's value.", "zero_point_term_to_add_eV": {"r²SCAN+rVV10": -0.03}}, {"quantity": "reaction energy", "definition": "The energy of the path's end less that of the reactants apart. It's negative where the step releases energy. The product is the minimum in which this path ends, and may not be the lowest.", "eV": {"r²SCAN+rVV10": -3.07, "HSE06-D3(BJ)": -2.83, "rev-vdW-DF2": -3.2, "RPBE": -2.83}, "agreement": "The slab's 3 methods with dispersion agree on the sign, and span 0.37 eV, or 12% of r²SCAN+rVV10's value. RPBE, without dispersion, has the same sign as r²SCAN+rVV10.", "zero_point_term_to_add_eV": {"r²SCAN+rVV10": 0.05}}], "notes": ["Where two minima follow each other on the path, the saddle between them wasn't located. They can differ in conformation or in bonding.", "Ge50–Si42 parted between intermediate 1 and the path's end, along a rough scan that rose by 0.04 eV at most and stayed below the highest saddle.", "A separate search over sites and conformers found no product of this equation alone that lies more than 0.05 eV below this path's.", "HSE06-D3(BJ)'s values are less sure, since the program warned of the saddle (gap may close)."], "states": {"about": "All of these are r²SCAN+rVV10's, unless a key names another method. An atom's number is its place in the cell, and a bonded neighbour is any atom within about 1.3 times the sum of the covalent radii, which at a saddle can be a mere contact. Energies count from the surface before the step, with any arriving gas far away. An imaginary wavenumber is from DFT's curvature along a direction that the optimiser's model gave, so its size is a lower limit. Bader's charges are left out where their basins were doubtful, and on a slab with covalent bonds between like atoms, where their signs can mislead. Löwdin's are on another scale, and are too positive by the electrons that their orbitals miss, as their mean shows. Atoms' moments are Hirshfeld's. A slab's gap and edges are those of the whole thin slab at its k-points, surface states and underside included, so they aren't the material's own. Those points omit Γ, so they can overstate even the slab's gap, and serve only to compare states. The dipole is the whole cell's, and is positive where its positive end is on top.", "in_order": [{"state": "the surface before the step", "is": "a minimum", "lengths_Å": {"Ge50–Si42": 2.4}, "bonded_neighbours_Å": {"Si42": "Si49 2.36, Si37 2.36, Si34 2.38, Ge50 2.40", "Ge50": "F81 1.72, F74 1.77, Si47 2.39, Si42 2.40"}, "loewdin_charges_e": {"Si42": -0.06, "Ge50": 1.04, "mean of all atoms": 0.04}, "gap_eV": {"r²SCAN+rVV10": 1.4, "HSE06-D3(BJ)": 1.83}, "band_edges_from_the_vacuum_eV": {"r²SCAN+rVV10": {"highest_filled": -7.02, "lowest_empty": -5.62}, "HSE06-D3(BJ)": {"highest_filled": -7.37, "lowest_empty": -5.55}}, "dipole_e_Å": -1.4}, {"state": "the arriving gas", "is": "an atom of F", "bonded_neighbours_Å": {"F83": "none"}, "loewdin_charges_e": {"F83": 0.0, "mean of all atoms": 0.0}, "moments_muB": {"molecule": 1.0, "F83": 1.0}}, {"state": "the path's start", "is": "a minimum", "energy_eV": -2.82, "lengths_Å": {"Ge50–F83": 3.19, "Ge50–Si42": 2.39}, "bonded_neighbours_Å": {"Si42": "Si49 2.35, Si37 2.35, Si34 2.37, Ge50 2.39", "Ge50": "F81 1.72, F74 1.77, Si42 2.39, Si47 2.39", "F83": "Ge44 1.83"}, "loewdin_charges_e": {"Si42": -0.06, "Ge50": 1.05, "F83": -0.49, "mean of all atoms": 0.04}, "gap_eV": {"r²SCAN+rVV10": 0.0, "HSE06-D3(BJ)": 0.0}, "dipole_e_Å": -1.55, "other_bonds_since_the_reactants": "Ge44–F83 formed"}, {"state": "the saddle", "is": "a saddle", "energy_eV": -2.38, "lengths_Å": {"Ge50–F83": 2.16, "Ge50–Si42": 2.54}, "angles_deg": {"Si42–Ge50–F83": 144}, "imaginary_wavenumber_per_cm": 253, "bonded_neighbours_Å": {"Si42": "Si37 2.37, Si49 2.37, Si34 2.39, Ge50 2.54", "Ge50": "F81 1.71, F74 1.78, F83 2.16, Si47 2.42, Si42 2.54", "F83": "Ge44 2.11, Ge50 2.16"}, "loewdin_charges_e": {"Si42": -0.07, "Ge50": 1.17, "F83": -0.51, "mean of all atoms": 0.04}, "moments_muB": {"cell": 1.0}, "gap_eV": {"r²SCAN+rVV10": 0.04, "HSE06-D3(BJ)": 0.17}, "dipole_e_Å": -1.57, "other_bonds_since_the_reactants": "Ge44–F83 formed"}, {"state": "intermediate 1", "is": "a minimum", "energy_eV": -2.93, "lengths_Å": {"Ge50–F83": 1.78, "Ge50–Si42": 2.65}, "bonded_neighbours_Å": {"Si42": "Si37 2.35, Si34 2.36, Si49 2.37, Ge50 2.65", "Ge50": "F81 1.71, F83 1.78, F74 1.78, Si47 2.54, Si42 2.65", "F83": "Ge50 1.78"}, "loewdin_charges_e": {"Si42": -0.03, "Ge50": 1.31, "F83": -0.49, "mean of all atoms": 0.04}, "gap_eV": {"r²SCAN+rVV10": 0.0, "HSE06-D3(BJ)": 0.0}, "dipole_e_Å": -1.56}, {"state": "the path's end", "is": "a minimum", "energy_eV": -3.07, "lengths_Å": {"Ge50–F83": 1.73, "Ge50–Si42": 3.65}, "bonded_neighbours_Å": {"Si42": "Si49 2.33, Si37 2.33, Si34 2.35", "Ge50": "F81 1.70, F83 1.73, F74 1.75, Si47 2.39", "F83": "Ge50 1.73"}, "loewdin_charges_e": {"Si42": 0.01, "Ge50": 1.46, "F83": -0.47, "mean of all atoms": 0.04}, "moments_muB": {"cell": 1.0, "Si42": 0.51}, "gap_eV": {"r²SCAN+rVV10": 0.79, "HSE06-D3(BJ)": 1.13}, "dipole_e_Å": -1.45}]}, "structures": {"about": "Positions in Å of the reacting groups and the atoms that hold them, with the vacuum along +z. The minima and saddles are r²SCAN+rVV10's. The slab is periodic in its plane, so two bonded atoms may be printed a cell apart.", "the path's start": "Si34 5.50 8.31 12.58; Si37 8.32 5.57 12.39; Si42 6.91 6.83 13.79; Ge44 7.13 12.28 14.48; Si47 9.75 9.74 13.94; Si49 6.01 5.15 15.15; Ge50 8.14 8.41 15.10; F74 6.75 9.44 15.47; F81 8.58 7.91 16.68; F83 8.42 11.56 15.55", "the saddle": "Si34 5.53 8.28 12.64; Si37 8.30 5.59 12.44; Si42 7.00 6.90 13.92; Ge44 7.00 12.25 14.29; Si47 9.77 9.74 13.87; Si49 6.08 5.11 15.17; Ge50 8.03 8.80 15.27; F74 6.32 9.17 15.57; F81 8.55 8.43 16.86; F83 8.07 10.94 15.55", "the path's end": "Si34 5.54 8.31 12.60; Si37 8.31 5.54 12.39; Si42 6.94 6.83 13.77; Ge44 6.85 12.49 13.98; Si47 9.81 9.75 13.90; Si49 6.09 5.15 15.14; Ge50 8.45 9.44 15.83; F74 6.77 9.00 15.59; F81 8.88 8.64 17.27; F83 8.23 11.10 16.28"}, "notes_on_the_results": {"doubts": ["A lower electronic state turned up at the path's end, and was relaxed there. The path itself was followed in a higher one.", "Another proposed path, which might be lower, came to nothing in DFT. The etchant had already reacted where the path began.", "One of the potential's lowest adsorbed complexes reacted as DFT relaxed it, by this step or another, so there may be a way with no barrier.", "In the path's start and intermediate 1 the total moment doesn't fit the number of electrons, since levels are partly filled over the k-points. That is no true spin state of one reacting site."]}, "run_times": ["r²SCAN+rVV10 relaxation, with the learned potential PET-MAD choosing the steps, 10 runs (80 to 83 atoms): 42 to 1,946 s each on 16 vCPUs (AMD EPYC, Intel Xeon 6975P-C).", "r²SCAN+rVV10 single point, with a search for lower electronic states, 14 runs (80 to 83 atoms): 64 to 688 s each on 16 vCPUs (AMD EPYC, Intel Xeon).", "search for the lowest product with the learned potential PET-MAD and D3(BJ), 2 runs (82 to 83 atoms): 160 to 257 s each on 16 vCPUs (AMD EPYC).", "r²SCAN+rVV10 relaxation of a molecule in the DFT code, with the learned potential PET-MAD choosing the steps, 2 runs (1 to 2 atoms): 16 to 19 s each on 8 vCPUs (AMD EPYC).", "r²SCAN+rVV10 single point of a molecule in the DFT code, with a search for lower electronic states, 2 runs (1 to 2 atoms): 18 to 22 s each on 8 vCPUs (AMD EPYC).", "relaxations with the learned potential PET-MAD and D3(BJ) (82 atoms): 176 s on 8 vCPUs (Intel Xeon).", "search for the step's paths with the learned potential PET-MAD and D3(BJ) (83 atoms): 1,662 s on 16 vCPUs (AMD EPYC).", "starts for a second search with the learned potential PET-MAD and D3(BJ) (83 atoms): 242 s on 8 vCPUs (Intel Xeon).", "searches for saddles and their ends with a learned potential, and not DFT (83 atoms): 60 s on one shared H100.", "single points on a second search's paths with the learned potential PET-MAD and D3(BJ) (83 atoms): 37 s on 4 vCPUs (Intel Xeon).", "r²SCAN+rVV10 search for saddles and their ends in the DFT code, with the learned potential PET-MAD choosing the steps, 2 runs (83 atoms): 2,582 to 6,510 s each on 16 vCPUs (AMD EPYC, Intel Xeon).", "first guesses at the step's saddles with the learned potential PET-MAD and D3(BJ) (83 atoms): 144 s on 16 vCPUs (Intel Xeon).", "relaxations with a learned potential, and not DFT (83 atoms): 28 s on one shared H100.", "checks of the proposed structures with the learned potential PET-MAD and D3(BJ) (83 atoms): 12 s on 8 vCPUs (AMD EPYC).", "rev-vdW-DF2 single point of a molecule in the DFT code, with a search for lower electronic states (1 atoms): 17 s on 8 vCPUs (AMD EPYC).", "RPBE single point of a molecule in the DFT code, with a search for lower electronic states (1 atoms): 8 s on 8 vCPUs (AMD EPYC).", "HSE06-D3(BJ) single point of a molecule in the DFT code, with a search for lower electronic states (1 atoms): 10 s on 8 vCPUs (AMD EPYC).", "rev-vdW-DF2 single point, with a search for lower electronic states (82 atoms): 96 s on 16 vCPUs (AMD EPYC).", "RPBE single point, with a search for lower electronic states (82 atoms): 78 s on 16 vCPUs (Intel Xeon).", "HSE06-D3(BJ) single point, with a search for lower electronic states (82 atoms): 19 s on one H200.", "rev-vdW-DF2 single points on 4 structures in the DFT code, with a search for lower electronic states (83 atoms): 424 s on 16 vCPUs (AMD EPYC).", "RPBE single points on 4 structures in the DFT code, with a search for lower electronic states (83 atoms): 653 s on 16 vCPUs (Intel Xeon).", "HSE06-D3(BJ) single points on 4 structures in the DFT code, with a search for lower electronic states (83 atoms): 74 s on one H200.", "r²SCAN+rVV10 force constants by finite differences in the DFT code, 5 runs (82 to 83 atoms): 1,096 to 3,202 s each on 16 vCPUs (AMD EPYC 9755).", "r²SCAN+rVV10 force constants by finite differences in the DFT code (1 atoms): 24 s on 8 vCPUs (AMD EPYC).", "search for open lines to the bond with the learned potential PET-MAD and D3(BJ) (83 atoms): 543 s on 16 vCPUs (Intel Xeon).", "r²SCAN+rVV10 search for a direct attack in the DFT code, with the learned potential PET-MAD choosing the steps, 5 runs (83 atoms): 3,117 to 6,572 s each on 16 vCPUs (AMD EPYC, Intel Xeon).", "search for an intact product with the learned potential PET-MAD and D3(BJ) (83 atoms): 269 s on 16 vCPUs (Intel Xeon)."]}